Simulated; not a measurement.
{"subject": "Diffusion of one Au adatom at a B step (with a triangular microfacet) of Au(111)", "series": ["Adatoms at a B step (with a triangular microfacet) of Au(111), in which the adatom changes", "Au adatoms at a B step (with a triangular microfacet) of metals' close-packed faces, in which the substrate's metal changes", "Metals' own adatoms at a B step (with a triangular microfacet) of metals' close-packed faces, in which the metal changes"], "substrate": "The cell has Au₉₆ and one adatom, in 11.60 × 13.60 Å at 90°, and is 25.6 Å high. It was cut from the fcc crystal (a = 4.101 Å in r²SCAN+rVV10), with close-packed rows along x, and its lowest 48 atoms are held. The slab is the vicinal (3 3 2) face, whose straight steps have no kinks and lie only five or six rows apart. The clean slab was relaxed in each semilocal method, also from one random shake, which found nothing lower by over 0.02 eV. No other reconstruction was tried, whatever the real face does.", "method": {"r²SCAN+rVV10": "Plane-wave PAW in the DFT code, with a cutoff of 450 eV (the middle of a smooth one), 3 × 3 k-points centred on Γ, Gaussian smearing of 0.15 eV extrapolated to zero, and a dipole correction. Sites and saddles were run without spin, unless a test of each found a lower magnetic state. Each site and saddle is converged to 0.03 eV/Å on DFT's own forces, and each saddle's DFT curvature along its path is negative or nearly zero, unless a doubt says otherwise. Forces had an SCF tolerance of 1e-6 eV an atom, which is looser than the default. Each energy had the default, and the program's search for lower electronic states.", "PBEsol": "Converged in the same way at its own lattice constant (-0.4%), with a cutoff of 420 eV. Its points began at r²SCAN+rVV10's, and it had no search of its own for other sites or paths.", "RPBE": "Converged in the same way at its own lattice constant (+2.4%), with a cutoff of 420 eV. r²SCAN+rVV10's points didn't give its barriers, so it had a search of its own, from those paths.", "search": "The learned potential PET-MAD-S v1.6.0, corrected to this case's 26 r²SCAN+rVV10 points, proposed the structures. From 19 unlike places it found 8 sites and traced 5 paths between sites, and 3 exchanges with one surface atom, of which DFT followed the lowest if it came within about 0.6 eV of the hops. Every energy here is DFT's, but which sites a saddle joins, and the stability of each point in other directions, rest on that corrected potential.", "left_out": "The energies have no zero-point or thermal part, and no spin–orbit coupling. The cell is neutral, and the surface has no defects but those named."}, "known_errors": ["Against 5 measured barriers along steps, r²SCAN+rVV10's median error is 35% (0.27 eV), and against 10 measured Ehrlich–Schwoebel barriers it is 0.15 eV (120% of their mean size), with 0.68 eV the worst. PBEsol's are 39% and 136%, and RPBE's 30% and 98%. Always guessing the median measured value would err by 18% and 0.05 eV (44%), so both miss our marks. It was noticed afterwards that one measured descent probably counts from a trap at the step's brink. Counted so, r²SCAN+rVV10's median error falls to 0.10 eV (85%), which still misses. Real steps have kinks, at which descent can be easier. On flat faces, mostly of metals, r²SCAN+rVV10's barriers have a median error of 26% against 87 measurements, which misses our mark of 20%.", "Against 26 measured adsorption energies of metal atoms, nearly all on metals, r²SCAN+rVV10's median error is 26% (0.53 eV; always guessing the measured median gives 15%), and it binds too strongly in 21. That misses our mark of 10%.", "A harder search from other starts, begun on another potential, was made for 7 random cases of this sort (1 slower one had not ended, and may do worse). It changed none of 27 barriers by over 0.03 eV, and 1 more had a value in only one of the searches. Rearranged structures are only met by chance, and it met one over 0.1 eV below the usual search's lowest in none of those cases.", "In 4 random cases at steps, one more layer with a finer k-mesh and more vacuum changed barriers by a mean of 0.02 eV (4% of their mean size) and at most 0.05 eV, and adsorption energies by a mean of 0.01 eV (1% or less of their mean size) and at most 0.01 eV. It changed one case's Ehrlich–Schwoebel barriers by more, from +0.09 to -0.06 eV by a hop, and from -0.07 to -0.16 by exchange. Wider terraces weren't tried. "], "meanings": "An adsorption energy is from the clean slab and the free atom, and is negative where the atom binds. The terrace's hop runs along the step, between the first and second rows behind the edge's own. A barrier for descending counts from the lowest site at the brink, or from the terrace's if the brink has none. An Ehrlich–Schwoebel barrier is the descent's saddle less that of the terrace's hop. In an exchange the adatom takes the place of an atom of the edge, and pushes it out to the step's foot. Exchange on the terrace and along the foot isn't covered, though on some (100) faces it is the terrace's easier move.", "energies_eV": {"barrier for hopping on the terrace": {"r²SCAN+rVV10": 0.099, "PBEsol": 0.119, "RPBE": 0.097}, "barrier for hopping along the step's foot": {"r²SCAN+rVV10": 0.38, "PBEsol": 0.411, "RPBE": 0.258}, "barrier for descending by a hop": {"r²SCAN+rVV10": 0.31, "PBEsol": 0.312, "RPBE": 0.214}, "Ehrlich–Schwoebel barrier, by a hop": {"r²SCAN+rVV10": 0.051, "PBEsol": 0.022, "RPBE": -0.074}, "barrier for descending by exchange": {"r²SCAN+rVV10": 0.304, "PBEsol": 0.38, "RPBE": 0.357}, "Ehrlich–Schwoebel barrier, by exchange": {"r²SCAN+rVV10": 0.045, "PBEsol": 0.091, "RPBE": 0.069}, "energy at the step's foot, from the terrace": {"r²SCAN+rVV10": -0.717, "PBEsol": -0.689, "RPBE": -0.406}, "adsorption energy at the step's foot": {"r²SCAN+rVV10": -3.587, "PBEsol": -3.492, "RPBE": -2.286}}, "agreement_between_methods": ["The barrier for hopping along the step's foot spans 0.153 eV among these 3 methods, or 44% of their mean size.", "They disagree on the sign of the Ehrlich–Schwoebel barrier, by a hop.", "The adsorption energy at the step's foot spans 1.301 eV among these 3 methods, or 42% of their mean size.", "Of descent by a hop and descent by exchange, descent by a hop is lower in PBEsol and RPBE, while the two lie within 0.02 eV in r²SCAN+rVV10."], "rates_per_second": {"about": "At 25, 100, 250 and 400 °C, for crossing one copy of that saddle from the site that its barrier counts from, by transition-state theory with no tunnelling or recrossing. Every method takes r²SCAN+rVV10's prefactors, which treat the adatom alone, on a held slab, as a quantum harmonic oscillator. The prefactors haven't been checked against measurements, and an error of 0.1 eV in a barrier changes a rate 49-fold at 25 °C and 5.6-fold at 400 °C.", "hopping on the terrace": {"prefactor": "1.3e12, 1.3e12, 1.3e12, 1.3e12 (from vibrations of 1.6, 1.8 and 3.4 THz at the site, and 2.2 and 3.4 THz across the saddle)", "note": "The barrier is under 3 kT from 250 °C in r²SCAN+rVV10, PBEsol and RPBE. The motion is then no longer by separate hops, and the rate is only a scale.", "r²SCAN+rVV10": "2.9e10, 6.2e10, 1.5e11, 2.4e11", "PBEsol": "1.3e10, 3.3e10, 9.6e10, 1.7e11", "RPBE": "3.1e10, 6.6e10, 1.6e11, 2.5e11", "fastest_over_slowest": "2.4, 2, 1.6, 1.5"}, "hopping along the step's foot": {"prefactor": "1.5e12, 1.5e12, 1.5e12, 1.5e12 (from vibrations of 1.7, 2.6 and 3.1 THz at the site, and 2.7 and 3.3 THz across the saddle)", "r²SCAN+rVV10": "5.8e5, 1.1e7, 3.3e8, 2.2e9", "PBEsol": "1.7e5, 4.3e6, 1.7e8, 1.3e9", "RPBE": "6.7e7, 5.0e8, 5.0e9, 1.8e10", "fastest_over_slowest": "3.9e2, 1.2e2, 30, 14"}, "descending by a hop": {"prefactor": "1.5e12, 1.5e12, 1.5e12, 1.5e12 (from vibrations of 1.7, 1.9 and 3.4 THz at the site, and 2.2 and 3.4 THz across the saddle)", "r²SCAN+rVV10": "8.4e6, 9.5e7, 1.5e9, 7.0e9", "PBEsol": "7.8e6, 9.0e7, 1.4e9, 6.8e9", "RPBE": "3.5e8, 1.9e9, 1.3e10, 3.7e10", "fastest_over_slowest": "45, 21, 8.8, 5.4"}, "descending by exchange": {"prefactor": "1.3e12, 1.3e12, 1.3e12, 1.3e12 (assumed to be that for hopping on the terrace, so these rates may be tenfold off or more)", "r²SCAN+rVV10": "9.8e6, 1.1e8, 1.6e9, 7.1e9", "PBEsol": "5.1e5, 9.9e6, 2.9e8, 1.9e9", "RPBE": "1.2e6, 2.0e7, 4.9e8, 2.9e9", "fastest_over_slowest": "19, 11, 5.4, 3.7"}}, "sites_and_saddles_in_r²SCAN+rVV10": {"terrace site": {"nearest_neighbours_A": "3 Au at 2.69", "distance_beyond_the_edge's_row_A": -3.09, "height_over_the_edge's_row_A": 2.18, "most_displaced_atom_of_the_slab": "Au, by 0.14 Å", "adatom's_Bader_charge_e": -0.06, "adatom's_Hirshfeld_moment_muB": 0.0, "change_in_the_work_function_eV": -0.14, "atoms_around_the_adatom_A": "Au 0.00 0.00 0.00; Au 1.56 1.10 -1.89; Au -1.56 1.10 -1.89; Au 0.00 -1.39 -2.31; Au 0.00 3.44 -1.60; Au 2.92 -1.34 -2.28; Au -2.93 -1.34 -2.28"}, "saddle on the terrace": {"energy_over_the_terrace_site_eV": 0.099, "nearest_neighbours_A": "2 Au at 2.64, 1 Au at 3.06, 1 Au at 3.10", "distance_beyond_the_edge's_row_A": -3.59, "height_over_the_edge's_row_A": 2.17, "most_displaced_atom_of_the_slab": "Au, by 0.26 Å", "adatom's_Bader_charge_e": -0.06, "adatom's_Hirshfeld_moment_muB": 0.0, "change_in_the_work_function_eV": -0.13, "adatom's_rough_share_of_the_motion_along_the_path": 0.89, "atoms_around_the_adatom_A": "Au 0.00 0.00 0.00; Au -0.86 -0.95 -2.31; Au 0.77 1.69 -1.88; Au 2.08 -0.84 -2.08; Au -2.19 1.47 -1.63; Au 0.66 -3.27 -2.60"}, "site at the brink": {"energy_over_the_terrace_site_eV": -0.16, "nearest_neighbours_A": "1 Au at 2.67, 1 Au at 2.68, 1 Au at 2.69", "distance_beyond_the_edge's_row_A": -0.57, "height_over_the_edge's_row_A": 2.1, "most_displaced_atom_of_the_slab": "Au, by 0.13 Å", "adatom's_Bader_charge_e": -0.08, "adatom's_Hirshfeld_moment_muB": 0.0, "change_in_the_work_function_eV": -0.12, "atoms_around_the_adatom_A": "Au 0.00 0.00 0.00; Au -1.55 1.00 -1.94; Au 1.55 1.00 -1.94; Au 0.00 -1.51 -2.23; Au -2.91 -1.48 -2.21; Au 2.91 -1.48 -2.21"}, "saddle of the descent by a hop": {"energy_over_the_terrace_site_eV": 0.15, "nearest_neighbours_A": "2 Au at 2.62", "distance_beyond_the_edge's_row_A": 1.09, "height_over_the_edge's_row_A": 1.9, "most_displaced_atom_of_the_slab": "Au, by 0.09 Å", "adatom's_Bader_charge_e": -0.11, "adatom's_Hirshfeld_moment_muB": 0.0, "change_in_the_work_function_eV": -0.03, "adatom's_rough_share_of_the_motion_along_the_path": 0.98, "atoms_around_the_adatom_A": "Au 0.00 0.00 0.00; Au 1.52 -0.73 -2.01; Au -1.52 -0.73 -2.01; Au 0.00 -3.13 -2.32; Au 0.00 0.87 -3.88; Au 2.91 -3.15 -2.32; Au -2.91 -3.15 -2.32; Au 4.38 -0.77 -2.06; Au -4.38 -0.77 -2.06"}, "saddle of the descent by exchange": {"energy_over_the_terrace_site_eV": 0.144, "nearest_neighbours_A": "1 Au at 2.61, 1 Au at 2.65, 1 Au at 2.81, 1 Au at 2.92", "distance_beyond_the_edge's_row_A": -0.74, "height_over_the_edge's_row_A": 1.68, "most_displaced_atom_of_the_slab": "Au, by 1.08 Å, with its neighbours 1 Au at 2.61, 1 Au at 2.65, 1 Au at 2.71, 1 Au at 2.86, 1 Au at 3.12 Å", "adatom's_Bader_charge_e": -0.08, "adatom's_Hirshfeld_moment_muB": 0.0, "change_in_the_work_function_eV": -0.04, "adatom's_rough_share_of_the_motion_along_the_path": 0.28, "atoms_around_the_adatom_A": "Au 0.00 0.00 0.00; Au -0.57 2.09 -1.46; Au 1.14 -1.53 -1.84; Au -1.77 -1.36 -1.72; Au 2.34 0.98 -1.43; Au -3.23 1.04 -1.49; Au -0.40 0.12 -3.91"}, "site at the step's foot": {"energy_over_the_terrace_site_eV": -0.717, "nearest_neighbours_A": "1 Au at 2.67, 2 Au at 2.78, 2 Au at 2.80", "distance_beyond_the_edge's_row_A": 2.46, "height_over_the_edge's_row_A": -0.1, "most_displaced_atom_of_the_slab": "Au, by 0.41 Å", "adatom's_Bader_charge_e": -0.06, "adatom's_Hirshfeld_moment_muB": 0.0, "change_in_the_work_function_eV": 0.01, "atoms_around_the_adatom_A": "Au 0.00 0.00 0.00; Au 0.00 -0.97 -2.48; Au -1.46 -2.36 -0.25; Au 1.46 -2.36 -0.25; Au 1.46 1.65 -1.73; Au -1.46 1.64 -1.73; Au 2.91 -0.78 -2.17; Au -2.92 -0.78 -2.17"}, "saddle along the step's foot": {"energy_over_the_terrace_site_eV": -0.337, "nearest_neighbours_A": "1 Au at 2.63, 1 Au at 2.66, 2 Au at 2.85", "distance_beyond_the_edge's_row_A": 2.45, "height_over_the_edge's_row_A": 0.01, "most_displaced_atom_of_the_slab": "Au, by 0.26 Å", "adatom's_Bader_charge_e": -0.06, "adatom's_Hirshfeld_moment_muB": 0.0, "change_in_the_work_function_eV": -0.01, "adatom's_rough_share_of_the_motion_along_the_path": 0.84, "atoms_around_the_adatom_A": "Au 0.00 0.00 0.00; Au 0.00 -2.62 -0.27; Au 0.00 1.73 -2.01; Au -1.48 -0.84 -2.29; Au 1.48 -0.84 -2.29; Au 2.89 -2.45 -0.40; Au -2.89 -2.45 -0.40; Au -2.91 1.63 -1.93; Au 2.91 1.63 -1.93"}}, "clean_surface": {"work_function_eV": {"r²SCAN+rVV10": 5.19, "PBEsol": 5.21, "RPBE": 4.96}}, "free_atom": {"moment_muB": {"r²SCAN+rVV10": 1.0, "PBEsol": 1.0, "RPBE": 1.0}}, "run_times": ["r²SCAN+rVV10 relaxation of a bulk metal in the DFT code (1 atoms): 8 s on 8 vCPUs (AMD EPYC).", "r²SCAN+rVV10 relaxation of a clean slab (96 atoms): 1,033 s on 16 vCPUs (Intel Xeon).", "search for sites and paths on the learned potential PET-MAD-S v1.6.0 (97 atoms): 356 s on 8 vCPUs (AMD EPYC).", "r²SCAN+rVV10 single points that steer the search in the DFT code, 5 runs (97 atoms): 81 to 503 s each on 16 vCPUs (AMD EPYC, Intel Xeon).", "search for sites and paths on the learned potential PET-MAD-S v1.6.0, corrected to the DFT points so far, 5 runs (97 atoms): 245 to 576 s each on 8 vCPUs (AMD EPYC, Intel Xeon).", "r²SCAN+rVV10 points that settle a minimum, and its search for lower states, in the DFT code, 4 runs (97 atoms): 619 to 2,393 s each on 16 vCPUs (AMD EPYC, Intel Xeon).", "r²SCAN+rVV10 points that settle a saddle, and its search for lower states, in the DFT code, 4 runs (97 atoms): 754 to 2,453 s each on 16 vCPUs (AMD EPYC, Intel Xeon).", "r²SCAN+rVV10 single point of a clean slab, with the search for lower states, in the DFT code (96 atoms): 1,670 s on 16 vCPUs (Intel Xeon).", "r²SCAN+rVV10 states of a free atom in the DFT code (1 atoms): 21 s on 8 vCPUs (AMD EPYC).", "r²SCAN+rVV10 single points for the adatom's vibrations in the DFT code, 6 runs (97 atoms): 423 to 1,512 s each on 16 vCPUs (AMD EPYC, Intel Xeon).", "PBEsol relaxation of a bulk metal in the DFT code (1 atoms): 7 s on 8 vCPUs (AMD EPYC).", "PBEsol relaxation of a clean slab, 2 runs (96 atoms): 101 to 1,015 s each on 16 vCPUs (Intel Xeon, Intel Xeon 6975P-C).", "PBEsol single point of a clean slab, with the search for lower states, in the DFT code (96 atoms): 1,478 s on 16 vCPUs (Intel Xeon).", "PBEsol states of a free atom in the DFT code (1 atoms): 10 s on 8 vCPUs (AMD EPYC).", "PBEsol points that settle a minimum, and its search for lower states, in the DFT code, 3 runs (97 atoms): 334 to 539 s each on 16 vCPUs (AMD EPYC, Intel Xeon).", "PBEsol points that settle a saddle, and its search for lower states, in the DFT code, 4 runs (97 atoms): 520 to 868 s each on 16 vCPUs (AMD EPYC, Intel Xeon, Intel Xeon 6975P-C).", "RPBE relaxation of a bulk metal in the DFT code (1 atoms): 7 s on 8 vCPUs (AMD EPYC).", "RPBE relaxation of a clean slab, 2 runs (96 atoms): 78 to 1,030 s each on 16 vCPUs (AMD EPYC, Intel Xeon Platinum 8488C).", "RPBE single point of a clean slab, with the search for lower states, in the DFT code (96 atoms): 596 s on 16 vCPUs (Intel Xeon).", "RPBE states of a free atom in the DFT code (1 atoms): 9 s on 8 vCPUs (AMD EPYC).", "RPBE points that settle a minimum, and its search for lower states, in the DFT code, 3 runs (97 atoms): 368 to 914 s each on 16 vCPUs (AMD EPYC, Intel Xeon, Intel Xeon Platinum 8488C).", "RPBE points that settle a saddle, and its search for lower states, in the DFT code, 4 runs (97 atoms): 418 to 1,067 s each on 16 vCPUs (AMD EPYC, Intel Xeon, Intel Xeon 6975P-C, Intel Xeon Platinum 8488C).", "RPBE single points that steer the search in the DFT code, 2 runs (97 atoms): 123 to 252 s each on 16 vCPUs (AMD EPYC, AMD EPYC 9755)."]}